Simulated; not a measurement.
{"formula": "C28H16Cd2N4O8", "space_group": "P-1", "property": "effective masses", "method": {"name": "r²SCAN+rVV10 without spin–orbit coupling or phonons, as the bare bands' conductivity masses, averaged over each edge's carriers at 300 K", "program": "The DFT code and BoltzTraP2 26.3.1"}, "notes": ["A carrier's mass is the harmonic mean over directions.", "The distance to the next band is the least at one k-point, among the states within 0.1 eV of the edge.", "Values are capped at 50 mₑ. A heavier mass is only rough, and the interpolation's noise can make it far too light.", "Coordinates of k are in the reciprocal axes of the conventional cell.", "The remaining notes are on the crystal's structure and ground state.", "The gap in r²SCAN+rVV10 is typically 20 to 30% too narrow, by our tests."], "caution": "Some of these results are doubtful; see the notes after them.", "structure": {"cell": {"a": 7.612, "b": 9.493, "c": 9.902, "alpha": 102.28, "beta": 74.65, "gamma": 67.2}, "sites": [["N", "2i", 0.0823, 0.1822, 0.1285], ["N", "2i", 0.2766, 0.0321, 0.2249], ["H", "2i", -0.0025, 0.0255, 0.2293], ["H", "2i", 0.1103, 0.2724, 0.8908], ["H", "2i", 0.1699, 0.5686, 0.169], ["H", "2i", 0.3188, 0.7236, 0.7225], ["H", "2i", 0.3084, 0.5199, 0.5125], ["H", "2i", 0.2656, 0.2964, 0.0556], ["H", "2i", 0.3978, 0.4343, 0.2149], ["H", "2i", 0.4925, 0.889, 0.8194], ["Cd", "2i", 0.3496, 0.9289, 0.3968], ["C", "2i", 0.0341, 0.6275, 0.4714], ["C", "2i", 0.0456, 0.6919, 0.0367], ["C", "2i", 0.0819, 0.7586, 0.4382], ["C", "2i", 0.0851, 0.7359, 0.9112], ["C", "2i", 0.1048, 0.0724, 0.1988], ["C", "2i", 0.1415, 0.3831, 0.5367], ["C", "2i", 0.1725, 0.5104, 0.5081], ["C", "2i", 0.2082, 0.6004, 0.0706], ["C", "2i", 0.2866, 0.6919, 0.8222], ["C", "2i", 0.2487, 0.2128, 0.1098], ["C", "2i", 0.3083, 0.2622, 0.5676], ["C", "2i", 0.3666, 0.1198, 0.1706], ["C", "2i", 0.4136, 0.5507, 0.9822], ["C", "2i", 0.4474, 0.6009, 0.8585], ["O", "2i", 0.0463, 0.1306, 0.5885], ["O", "2i", 0.254, 0.7451, 0.4366], ["O", "2i", 0.3105, 0.2914, 0.696], ["O", "2i", 0.4549, 0.1391, 0.4546]], "relaxed_in": "r²SCAN+rVV10", "starting_structure": "a measured one from the Crystallography Open Database"}, "values": {"electron_mass_mₑ": 4.2, "electron_masses_by_direction_mₑ": {"at 10° from b": 2.1, "at 13° from a": 4.6, "normal to the ab plane": "over 50"}, "electron_density_of_states_mass_mₑ": 4.3, "effective_density_of_conduction_states_at_300_K_per_cm3": 2.3e+20, "conduction_bottom_at": "zone-boundary point k = (0, 0.5, −0.5)", "distance_to_the_next_conduction_band_eV": 0.3, "hole_mass_mₑ": 7.1, "hole_masses_by_direction_mₑ": {"at 19° from [1−10]": 2.6, "at 7° from [110]": 33, "at 3° from the normal to the ab plane": "over 50"}, "hole_density_of_states_mass_mₑ": 9.3, "effective_density_of_valence_states_at_300_K_per_cm3": 7.2e+20, "valence_top_at": "zone-boundary point k = (0.5, 0.5, 0.5)", "distance_to_the_next_valence_band_eV": 0.33}, "ground_state": {"method": "r²SCAN+rVV10", "program": "dft", "energy_above_hull_meV_per_atom": 205, "magnetic_order": "none"}, "notes_on_the_results": {"notes": ["Electrons, whose edge lies at the zone-boundary point k = (0, 0.5, −0.5): 2.12 mₑ at 10° from b, 4.62 at 13° from a and 51 normal to the ab plane, with a harmonic mean of 4.24. Their density-of-states mass, with all bands and valleys, is 4.35 mₑ. At the edge's own wavevector, the next band lies 0.55 eV higher. Among the states within 0.1 eV of the edge, that vertical distance falls to about 0.30 eV.", "Holes, whose edge lies at the zone-boundary point k = (0.5, 0.5, 0.5): 2.62 mₑ at 19° from [1−10], 33.1 at 7° from [110] and 110 at 3° from the normal to the ab plane, with a harmonic mean of 7.14. Their density-of-states mass, with all bands and valleys, is 9.33 mₑ. At the edge's own wavevector, the next band lies 0.48 eV lower. Among the states within 0.1 eV of the edge, that vertical distance falls to about 0.33 eV.", "The remaining notes are on the crystal's structure and ground state.", "The crystal's relaxation moved far from the starting structure.", "Its volume ends 9% smaller than in the measured structure from which it began."], "on_the_method": {"known_error": "We have no test on bands as narrow as its electrons' and holes', whose masses depend strongly on the functional, and whose real carriers often hop as small polarons."}}, "run_times": {"this_property": ["r²SCAN+rVV10 single point with band energies, 5 runs (58 atoms, 3×3×3 k-mesh): from 11 s (bands at 1 k-point) to 60 s (bands at 320 k-points) on 16 vCPUs (AMD EPYC), summing to 3.3 min.", "BoltzTraP2, band interpolation and Boltzmann transport (58 atoms, 5 bands, 309 irreducible k-points): 4 s on 4 vCPUs (AMD EPYC).", "Together these used 54 vCPU-minutes."]}}